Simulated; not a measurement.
{"formula": "H2SeBr6", "space_group": "C2/c", "property": "band gap", "method": {"name": "HSE06, without phonons or spin–orbit coupling, but for the values that name the coupling", "program": "dft", "known_error": "In our tests on 150 semiconductors to which it gave 1 to 4 eV, HSE06 missed the measured gap by 0.3 eV on average, and was up to about 1 eV too narrow in ionic ones."}, "notes": ["HSE06's band edges were sought on its k-mesh, at points where the ground state's bands lie at or near their edges, and where its own levels pointed to a narrower gap. So a place that symmetry doesn't fix is usually taken from those bands, and is only rough.", "In our tests on 16 gaps under 4 eV, HSE06 with the coupling was 0.2 eV narrower than measured on average, and it can be 1 eV narrower in an ionic crystal.", "Coordinates of k are in the reciprocal axes of the conventional cell."], "values": {"band_gap_eV": 3.0, "gap_type": "indirect", "valence_top_at": "near k = (0.01, 0.82, −0.07)", "conduction_bottom_at": "Γ", "least_direct_gap_eV": 3.08, "least_direct_gap_at": "zone-boundary point k = (0.5, 0.5, 0)", "band_gap_with_spin_orbit_eV": 2.91}, "structure": {"cell": {"a": 13.224, "b": 11.719, "c": 6.407, "beta": 101}, "sites": [["H", "8f", 0.1257, 0.0179, 0.3184], ["Se", "4e", 0, 0.6048, 0.25], ["Br", "8f", 0.1121, 0.2589, 0.637], ["Br", "8f", 0.1192, 0.4204, 0.1197], ["Br", "8f", 0.1298, 0.0914, 0.1394]], "relaxed_in": "r²SCAN+rVV10", "starting_structure": "a calculated one from the Alexandria database"}, "ground_state": {"method": "r²SCAN+rVV10", "program": "dft", "energy_above_hull_meV_per_atom": 21, "band_gap_eV": 2.37, "magnetic_order": "none"}, "notes_on_the_results": {"notes": ["The gap with spin–orbit coupling is HSE06's, less the 0.09 eV that the coupling takes from the gap in r²SCAN on this structure."]}, "run_times": {"this_property": ["HSE06 single point with band energies (18 atoms, 24 k-points, bands at 4 k-points): 20 s on 32 vCPUs (Intel Xeon).", "r²SCAN single point (18 atoms, 24 k-points): 5 s on 4 vCPUs (AMD EPYC).", "r²SCAN single point (18 atoms, 90 k-points): 13 s on 16 vCPUs (Intel Xeon).", "r²SCAN single point with band energies (18 atoms, 24 k-points, bands at 76 k-points): 7 s on 16 vCPUs (AMD EPYC).", "r²SCAN single point with band energies, 2 runs (18 atoms, 24 k-points): 8 s (bands at 14 k-points) and 10 s (bands at 15 k-points) on 4 vCPUs (AMD EPYC).", "r²SCAN+SOC single point with band energies (18 atoms, 24 k-points, with a search for the band edges over many further k-points): 21 s on 16 vCPUs (AMD EPYC).", "Together these used 23 vCPU-minutes.", "Of these, the runs added for a study of the band edges with spin–orbit coupling (methods run: r²SCAN, r²SCAN+SOC) used 12 vCPU-minutes.", "A calculation may also rest on runs that weren't added for it."]}}